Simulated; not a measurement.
{"material": "amorphous Al₅₇Si₄₃ oxide", "family": "amorphous high-κ oxides", "design": {"base": "Al", "second": "Si", "second_percent": 43, "third": null, "third_percent": 0, "fourth": null, "fourth_percent": 0, "nitrogen": 0}, "nominal_atomic_percent": {"Al": 20.99, "O": 63.17, "Si": 15.84}, "method": "One cell of this glass, which learned potentials quenched from the melt and DFT then relaxed. One cell's values scatter about the glass's. Springs kept the hot anions from pairing. So fast a quench leaves more disorder than a real glass has, and the composition may really crystallise or unmix. VASP then calculated the cells in r²SCAN+rVV10 at one k-point, without spin. A cell counts as relaxed if no force is over 0.15 eV/Å. A learned potential proposes how the ions follow a strain or a field, and directions in which it slides are pinned. That can leave one cell's modulus a fifth too high. The moduli are Voigt's averages, an upper bound. Neighbours are counted within 1.32 times the cation's usual distance to its three nearest anions, and their means are over the cations. The mean bond length averages each kind of bond's median. The formation energy is from the elements' crystals and molecules, whose runs had their own cutoff and k-meshes, with no correction. The electrons' responses are plain r²SCAN's. The spectrum is of independent electrons on a finer mesh, with the empty bands raised by HSE06's shift. Tauc's line is fitted where α is 30,000 to 200,000 per cm, and no gap is given where it ends well below the cells' lowest transitions. The index is at 633 nm, from ε∞ in a finite field, with that spectrum's dispersion.", "check_against_measurements": {"summary": "Against measurements on dense films and bulk glasses of oxides and oxynitrides, this method's mean error, and its root-mean-square error in a change, were: density 1% low and 5% (45 cases); Young's modulus 18% low and 21% (29 cases); index 1% high and 3% (34 cases); dielectric constant κ 3% low and 37% (76 cases); Tauc gap 13% low and 23% (31 cases, and 1 with no value). Over amorphous materials of all sorts, they were 1% high and 2% for 50 bond lengths, and 1% high and 13% for 53 coordination numbers. No formation energy or thermal conductivity was compared.", "properties": {"density": {"bar": "met", "least_change_taken_as_resolved": "12%"}, "Young's modulus": {"bar": "missed, with an error in a change of 21% (23% among films), against a bar of 11% and 64% for predicting no change", "least_change_taken_as_resolved": "26%"}, "refractive index": {"bar": "missed, with an error in a change of 4.1% among films, against a bar of 3.5% and 19% for predicting no change", "least_change_taken_as_resolved": "7%"}, "dielectric constant κ": {"bar": "missed, with an error in a change of 37% (45% among films), against a bar of 15% and 90% for predicting no change", "least_change_taken_as_resolved": "57%"}, "Tauc gap": {"bar": "missed, with an error in a change of 23%, against a bar of 9% and 39% for predicting no change", "least_change_taken_as_resolved": "26%"}, "mean bond length": {"bar": "missed, with an error in a change of 2.7% among films, against a bar of 2% and 22% for predicting no change", "least_change_taken_as_resolved": "4%"}, "mean coordination number": {"bar": "missed, with an error in a change of 13% (15% among films), against a bar of 10% and 69% for predicting no change", "least_change_taken_as_resolved": "17%"}}}, "atoms_in_the_cell": {"Al": 22, "O": 65, "Si": 16}, "density_g_per_cm3": 2.589, "youngs_modulus_gpa": 92.611, "mean_coordination": 4.132, "mean_bond_length_angstrom": 1.723, "formation_energy_ev_per_atom": -3.073, "bulk_modulus_gpa": 70.535, "shear_modulus_gpa": 36.143, "failures": [], "structure_from_the_learned_potential": {"cubic_cell_side_angstrom": 11.031, "positions_angstrom": {"Al": [[10.19, 4.481, 6.961], [10.545, 9.577, 8.296], [6.469, 0.57, 8.161], [4.801, 6.978, 0.866], [9.124, 7.496, 5.791], [5.755, 5.783, 3.702], [10.381, 6.827, 8.452], [8.195, 1.491, 3.769], [9.637, 1.575, 8.731], [8.92, 10.77, 6.326], [10.734, 4.987, 1.917], [0.62, 7.004, 3.944], [4.976, 10.44, 0.602], [4.725, 1.846, 6.634], [9.089, 5.108, 4.047], [4.895, 8.262, 9.671], [6.042, 6.125, 8.861], [8.109, 2.72, 6.374], [7.723, 6.69, 2.233], [7.62, 8.608, 7.761], [3.291, 6.141, 5.458], [5.866, 8.151, 5.372]], "O": [[1.802, 5.742, 4.452], [8.759, 4.136, 5.523], [3.276, 6.624, 1.557], [7.958, 1.024, 9.197], [9.133, 5.627, 2.23], [7.528, 5.402, 9.222], [0.516, 8.224, 7.635], [6.368, 7.931, 8.765], [8.763, 1.293, 5.471], [5.147, 4.231, 3.88], [4.812, 6.817, 4.752], [2.223, 0.625, 3.166], [1.386, 3.29, 9.704], [0.263, 9.949, 9.801], [9.513, 9.193, 5.993], [8.306, 10.85, 3.331], [1.106, 8.348, 4.923], [4.233, 2.116, 2.729], [0.835, 10.38, 1.378], [3.786, 1.528, 5.242], [6.356, 3.328, 1.729], [2.996, 5.091, 8.69], [7.428, 10.328, 7.329], [10.184, 8.515, 0.674], [9.919, 6.136, 10.051], [8.311, 4.212, 0.279], [6.576, 1.979, 6.985], [1.673, 8.216, 0.214], [10.448, 1.727, 10.213], [9.327, 3.002, 7.711], [8.746, 2.818, 2.691], [2.753, 7.262, 6.638], [4.748, 0.292, 7.563], [0.724, 6.513, 2.105], [0.496, 3.902, 6.022], [7.383, 7.687, 6.239], [5.944, 0.125, 10.189], [1.568, 1.765, 0.823], [3.366, 4.552, 6.078], [3.826, 9.294, 8.883], [6.355, 9.072, 4.003], [2.426, 9.873, 6.752], [1.555, 5.702, 10.733], [3.391, 10.933, 0.86], [9.593, 6.221, 6.981], [10.974, 3.762, 0.81], [7.966, 8.549, 2.11], [9.208, 8.379, 8.588], [2.065, 3.099, 3.944], [10.038, 0.154, 7.692], [6.218, 10.612, 1.8], [5.027, 8.69, 0.341], [5.965, 6.423, 2.029], [0.396, 5.301, 8.289], [4.9, 6.516, 10.186], [9.963, 6.733, 4.437], [7.48, 6.063, 3.942], [10.841, 4.425, 3.607], [7.906, 1.526, 0.659], [4.948, 9.033, 6.478], [5.298, 5.368, 7.548], [8.144, 9.928, 10.865], [6.567, 2.035, 4.067], [4.223, 2.907, 7.875], [7.961, 7.029, 0.312]], "Si": [[8.49, 5.6, 10.458], [3.943, 9.86, 7.382], [3.074, 1.829, 3.844], [0.505, 9.337, 0.208], [1.847, 6.761, 0.869], [2.052, 0.418, 1.558], [1.691, 8.427, 6.438], [7.504, 0.392, 10.655], [5.587, 2.896, 3.115], [1.569, 4.843, 9.342], [8.612, 8.572, 0.562], [0.56, 2.603, 10.927], [7.894, 3.022, 1.313], [7.132, 9.868, 2.882], [3.963, 4.446, 7.563], [1.124, 4.193, 4.607]]}}, "structure_relaxed_by_dft": {"cubic_cell_side_angstrom": 11.014, "positions_angstrom": {"Al": [[10.156, 4.477, 6.947], [10.53, 9.571, 8.305], [6.463, 0.568, 8.151], [4.797, 6.939, 0.87], [9.082, 7.482, 5.762], [5.751, 5.77, 3.713], [10.357, 6.826, 8.422], [8.216, 1.481, 3.749], [9.621, 1.573, 8.722], [8.908, 10.752, 6.307], [10.711, 4.978, 1.915], [0.611, 7.005, 3.928], [4.965, 10.406, 0.601], [4.725, 1.843, 6.629], [9.076, 5.099, 4.044], [4.879, 8.231, 9.664], [6.042, 6.11, 8.836], [8.091, 2.718, 6.36], [7.712, 6.68, 2.234], [7.605, 8.6, 7.757], [3.28, 6.148, 5.447], [5.85, 8.147, 5.372]], "O": [[1.798, 5.749, 4.441], [8.744, 4.127, 5.514], [3.272, 6.578, 1.561], [7.943, 1.028, 9.187], [9.112, 5.611, 2.223], [7.533, 5.392, 9.187], [0.5, 8.219, 7.619], [6.353, 7.92, 8.759], [8.75, 1.291, 5.462], [5.181, 4.205, 3.906], [4.796, 6.817, 4.74], [2.209, 0.632, 3.174], [1.386, 3.287, 9.681], [0.268, 9.929, 9.804], [9.473, 9.178, 5.944], [8.329, 10.829, 3.297], [1.118, 8.345, 4.903], [4.223, 2.124, 2.713], [0.813, 10.371, 1.402], [3.789, 1.525, 5.235], [6.355, 3.338, 1.718], [2.985, 5.098, 8.66], [7.42, 10.313, 7.319], [10.171, 8.493, 0.693], [9.914, 6.15, 10.03], [8.317, 4.196, 0.26], [6.563, 1.977, 6.971], [1.686, 8.216, 0.249], [10.428, 1.725, 10.206], [9.308, 2.996, 7.701], [8.75, 2.825, 2.687], [2.736, 7.251, 6.638], [4.741, 0.296, 7.566], [0.716, 6.501, 2.101], [0.488, 3.904, 6.016], [7.351, 7.672, 6.246], [5.93, 0.108, 10.173], [1.586, 1.759, 0.812], [3.349, 4.552, 6.054], [3.809, 9.27, 8.882], [6.363, 9.067, 4.012], [2.407, 9.875, 6.756], [1.544, 5.711, 10.7], [3.379, 10.884, 0.885], [9.563, 6.216, 6.958], [10.976, 3.758, 0.814], [7.95, 8.531, 2.103], [9.192, 8.371, 8.574], [2.069, 3.11, 3.931], [10.016, 0.15, 7.685], [6.215, 10.585, 1.788], [5.011, 8.652, 0.353], [5.959, 6.402, 2.04], [0.378, 5.294, 8.267], [4.908, 6.482, 10.173], [9.947, 6.726, 4.423], [7.475, 6.059, 3.95], [10.826, 4.43, 3.604], [7.892, 1.516, 0.67], [4.917, 9.028, 6.465], [5.288, 5.375, 7.515], [8.141, 9.906, 10.838], [6.572, 1.988, 4.024], [4.21, 2.91, 7.861], [7.945, 7.006, 0.308]], "Si": [[8.49, 5.59, 10.432], [3.926, 9.856, 7.386], [3.073, 1.835, 3.84], [0.503, 9.321, 0.231], [1.845, 6.744, 0.871], [2.045, 0.414, 1.567], [1.68, 8.426, 6.429], [7.491, 0.387, 10.644], [5.592, 2.881, 3.102], [1.559, 4.842, 9.314], [8.6, 8.55, 0.555], [0.569, 2.598, 10.909], [7.895, 3.02, 1.307], [7.136, 9.853, 2.879], [3.954, 4.447, 7.54], [1.128, 4.197, 4.605]]}}, "run_times": ["melt and quench on the learned potential PET-MAD-S 1.6, 3 runs (103 atoms): 3,483 to 9,399 s each on 4 vCPUs (AMD EPYC, Intel Xeon).", "r²SCAN+rVV10 relaxation in VASP, 6 runs (98 to 103 atoms): 184 to 324 s each on 16 vCPUs (AMD EPYC, Intel Xeon).", "r²SCAN response to a field in VASP, 4 runs (98 to 103 atoms): 672 to 930 s each on 16 vCPUs (AMD EPYC, Intel Xeon).", "r²SCAN+rVV10 force constants in VASP, 4 runs (98 to 103 atoms): 331 to 499 s each on 16 vCPUs (AMD EPYC, Intel Xeon).", "r²SCAN+rVV10 elastic constants in VASP, 6 runs (98 to 103 atoms): 525 to 809 s each on 16 vCPUs (AMD EPYC, Intel Xeon).", "HSE06 levels in VASP, 4 runs (98 to 103 atoms): 75 to 126 s each on 16 vCPUs (AMD EPYC, Intel Xeon).", "r²SCAN optical spectrum in VASP, 4 runs (98 to 103 atoms): 328 to 542 s each on 16 vCPUs (AMD EPYC, Intel Xeon).", "melt and quench on the learned potential PET-MAD-S 1.6 (with VASP's single points, to correct its pressure), 3 runs (98 to 103 atoms): 2,714 to 5,509 s each on 4 vCPUs (AMD EPYC, Intel Xeon)."]}